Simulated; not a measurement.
{"material": "amorphous Sb₁₈Se₅₃S₂₉", "nominal_atomic_percent": {"S": 29.0, "Sb": 18.0, "Se": 53.0}, "how_its_cells_were_made": "A learned potential (a NEP) cooled 6 melts of about 100 atoms (starting temperature 1200 K) at 0.7 K/ps, under 0.3 GPa, and another, PET-MAD, annealed them. VASP, in r²SCAN+rVV10 without spin, then relaxed each glass's atoms and volume at 0 K. The melts were cooled under a load, which was chosen to bring six trial glasses near their measured densities. So fast a quench leaves more disorder than a real glass has, and the composition may really crystallise or unmix.", "cell": "Number 3 of 6. One cell's values scatter about the glass's.", "atoms_in_the_cell": {"S": 29, "Sb": 18, "Se": 53}, "structure": {"method": "A learned potential's quench, last relaxed in r²SCAN+rVV10 by our DFT code.", "cubic_cell_side_angstrom": 14.326, "positions_angstrom": {"S": [[2.76, 4.19, 3.55], [11.24, 9.24, 10.36], [13.73, 7.94, 4.15], [12.6, 12.76, 13.72], [2.2, 5.67, 0.06], [5.31, 1.52, 13.52], [13.12, 4.21, 5.79], [0.87, 0.42, 8.66], [7.79, 5.33, 10.62], [8.29, 11.26, 5.63], [1.68, 8.76, 11.73], [3.2, 5.93, 10.27], [7.73, 13.44, 0.03], [2.88, 12.91, 5.99], [7.64, 1.99, 9.93], [9.08, 1.06, 11.01], [7.94, 7.85, 5.51], [10.05, 6.71, 8.0], [11.26, 9.7, 5.78], [12.47, 0.49, 10.76], [11.89, 12.89, 2.5], [11.2, 7.42, 11.26], [5.8, 13.86, 5.56], [3.09, 12.63, 9.82], [4.86, 13.83, 2.37], [9.54, 1.28, 1.51], [13.1, 4.13, 12.16], [9.21, 12.02, 0.04], [13.73, 9.62, 3.0]], "Sb": [[3.31, 0.16, 8.03], [1.76, 10.5, 3.08], [5.93, 12.06, 1.11], [3.47, 0.28, 0.42], [0.68, 3.98, 8.68], [7.56, 7.69, 11.14], [7.65, 5.59, 3.73], [5.9, 11.49, 6.27], [4.59, 4.8, 0.93], [1.1, 6.38, 11.52], [7.67, 9.62, 3.78], [11.68, 12.51, 10.92], [9.35, 9.0, 7.28], [7.78, 5.78, 8.17], [7.57, 2.43, 5.98], [0.56, 11.74, 13.72], [13.41, 0.68, 13.0], [3.55, 8.37, 10.17]], "Se": [[12.75, 3.11, 7.64], [8.77, 0.22, 5.32], [5.39, 7.44, 12.65], [10.02, 11.62, 2.04], [14.13, 14.07, 6.87], [11.1, 4.04, 11.24], [5.17, 10.3, 4.07], [9.34, 4.1, 5.04], [13.25, 9.49, 9.39], [1.23, 7.26, 1.18], [1.59, 7.07, 6.91], [13.1, 8.57, 6.23], [6.52, 12.14, 11.36], [10.31, 7.11, 2.87], [8.95, 13.07, 8.44], [4.15, 12.31, 13.57], [4.55, 3.34, 8.17], [8.86, 2.93, 8.26], [14.05, 2.6, 4.46], [11.43, 9.16, 0.06], [5.5, 4.89, 5.2], [2.57, 9.23, 0.91], [0.48, 3.04, 11.18], [8.27, 11.38, 10.03], [2.12, 9.09, 7.98], [14.04, 11.48, 10.44], [9.78, 2.53, 12.53], [0.71, 3.85, 2.76], [11.15, 12.36, 8.29], [7.49, 4.14, 1.44], [12.49, 7.51, 13.08], [11.83, 13.03, 4.65], [9.55, 8.0, 0.8], [13.91, 6.23, 9.32], [1.05, 12.66, 1.84], [6.41, 7.62, 1.84], [6.47, 8.15, 8.84], [6.22, 8.99, 14.23], [6.07, 0.06, 7.71], [7.63, 2.0, 2.39], [0.96, 12.02, 6.6], [11.74, 4.09, 0.87], [11.04, 0.87, 5.2], [4.08, 2.74, 2.47], [11.31, 2.26, 2.36], [1.34, 13.85, 12.37], [3.67, 2.1, 9.97], [12.23, 5.81, 2.37], [3.3, 2.36, 6.45], [2.59, 7.28, 4.75], [4.87, 7.2, 5.27], [4.46, 3.48, 12.98], [4.79, 11.32, 9.84]]}}, "density": {"method": "The volume that VASP's r²SCAN+rVV10 gave after the learned potential's quench.", "known_error": "It was about 4% under the measured density in 32 chalcogenide glasses and films.", "g_per_cm3": 4.13}, "thermal_conductivity": {"method": "Calculated by the harmonic theory of Allen and Feldman, in r²SCAN+rVV10 without spin, by our plane-wave PAW DFT code. That relaxed the cell's atoms again at its volume, to 0.003 eV/Å, and found its force constants by perturbation theory, at 300 eV and Γ. They were interpolated to 4×4×4 wavevectors. The long-ranged forces of the Born charges are left out in this cell, where the filled and empty levels at that k-point, which may be a defect's, lie within 0.5 eV, and the levels there are smeared by 0.05 eV. A mode's diffusivity sums its couplings to the others by the heat flux, and we gave that sum's delta function a Gaussian's standard deviation of 0.39 meV, which is four spacings of the lower half of the modes. The modes have Bose–Einstein statistics, and the structure is frozen at every temperature. Anharmonicity, the long free paths of sound waves, any electrons' heat and a film's interfaces are left out.", "known_error": "It usually reads low, and it failed its check on changes. For about 35 chalcogenide glasses and films at room temperature, it gave a median of about 0.75 of the measured value, and 0.6 to 1.15 for eight in ten. Most bulk selenides read about 0.7, as did Ge₂Sb₂Te₅, the best-measured film, while one laboratory's films and two Te-rich glasses mostly read high. It followed the changes among bulk Ge–Ga–Se glasses, but among like tellurides it did worse than assuming none. Other temperatures are unchecked, and many such glasses soften or crystallise below 600 K.", "at_300_k_w_per_m_k": 0.13, "along_x_y_and_z_at_300_k_w_per_m_k": [0.139, 0.131, 0.121], "by_temperature_w_per_m_k": {"100 K": 0.121, "150 K": 0.127, "200 K": 0.129, "250 K": 0.13, "300 K": 0.13, "400 K": 0.131, "500 K": 0.131, "600 K": 0.131}}, "run_times": ["r²SCAN+rVV10 relaxation, perturbation theory and Allen–Feldman sums in our DFT code (100 atoms): 822 s on 16 vCPUs (AMD EPYC)."]}